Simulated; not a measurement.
{"title": "HBr breaking the Si–Si dimer bond of (*Si)₂(*SiBr)SiBr, on Si(100)-(2×1), with one Br on each dimer atom", "sort": "cleavage of a dimer bond", "process": "chemical etching, by neutral molecules or atoms in a vacuum, with no ions, light or solvent", "equation": "(*Si)₂(*SiBr)SiBr + HBr(g) → (*Si)₂SiBr₂ + *SiHBr", "notation": "A star marks an atom that is bound to the rest of the solid, a dot a dangling bond, and (g) one molecule or atom in the gas.", "surface": "Si(100)-(2×1), with one Br on each dimer atom.", "molecules": ["HBr, hydrogen bromide"], "series": [{"series": "A molecule breaks one of a surface atom's bonds (the proton's relay: none; the surface: Si(100)-(2×1), with one Br on each dimer atom; the site: 1; the bond: to *SiBr (a dimer bond); the atom's end groups: Br; the atom's bonds to the solid: 3)", "what_changes": "the etchant", "here": "HBr"}, {"series": "A molecule breaks one of a surface atom's bonds (the etchant: HBr; the proton's relay: none; the surface: Si(100)-(2×1), with one Br on each dimer atom; the site: 1; the atom's end groups: Br; the atom's bonds to the solid: 3; the kind of bond: one to the solid)", "what_changes": "the bond", "here": "to *SiBr (a dimer bond)"}, {"series": "A molecule breaks one of a surface atom's bonds (the etchant: HBr; the proton's relay: none; the atom's end groups: Br; the atom's bonds to the solid: 3; the kind of bond: one to the solid)", "what_changes": "the surface and its site, and where an atom has unlike bonds the one that breaks", "here": "Si(100)-(2×1), with one Br on each dimer atom; site 1; (*Si)₂(*SiBr)SiBr; bond to *SiBr (a dimer bond)"}, {"series": "A molecule breaks one of a surface atom's bonds (the etchant: HBr; the proton's relay: none; the surface: Si(100)-(2×1), with one Br on each dimer atom; the site: 1; the atom's end groups at first: Br; the kind of bond: one to the solid; the earlier steps' gas: HBr)", "what_changes": "the number of earlier steps on that atom, and where an atom has unlike bonds the one that breaks", "here": "0, (*Si)₂(*SiBr)SiBr, bond to *SiBr (a dimer bond)"}, {"series": "A molecule breaks one of a surface atom's bonds (the etchant: HBr; the proton's relay: none; the surface: Si(100)-(2×1), with one Br on each dimer atom; the site: 1; the atom's end groups at first: Br; the kind of bond: one to the solid; the earlier steps' gas: Br₂)", "what_changes": "the number of earlier steps on that atom, and where an atom has unlike bonds the one that breaks", "here": "0, (*Si)₂(*SiBr)SiBr, bond to *SiBr (a dimer bond)"}, {"series": "A molecule breaks one of a surface atom's bonds (the etchant: HX; the proton's relay: none; the surface: Si(100)-(2×1), with one X on each dimer atom; the site: 1; the bond: to *SiX (a dimer bond); the atom's end groups: X; the atom's bonds to the solid: 3)", "what_changes": "the halogen X", "here": "Br"}], "method": {"slab": "The slab was cut from the bulk crystal, with 7 atomic layers and an H-capped back. The lowest 2 layers and their H are held. For this record DFT relaxed all but the 32 held atoms of the slab's 80 (Si₅₆H₁₆Br₈), in a periodic cell of 10.87 by 10.87 Å at 90° (1.18 nm²) that is 27.5 Å high.", "dft": "Plane-wave PAW DFT, with a cutoff of 510 eV (around which the plane waves fade out), a 2×2 mesh of k-points shifted from Γ by 0.5 and 0.5 of a step, Gaussian smearing of 0.01 eV and a dipole correction. Each gas is one molecule in a box, at the same cutoff. Structures were converged on r²SCAN+rVV10's own forces, to 0.03 eV/Å unless a doubt says otherwise, by our optimiser, in which a learned potential only chooses the next point. Each energy is then a single point with a search for lower electronic states, magnetic ones included. The values in HSE06-D3(BJ), rev-vdW-DF2, RPBE and ωB97M-V are such single points on r²SCAN+rVV10's structures, and not those methods' own minima or saddles. RPBE has no dispersion term, so can put a state that dispersion binds, as it does a large adsorbed molecule, far too high.", "search": "Paths were searched with the potential PET-MAD (PET-MAD-S 1.6, learned from r²SCAN without spin), with D3(BJ) added. From 1 choice of reacting atoms it relaxed 95 poses with the bonds half made, tried to climb from 2 of them to saddles, and drove the bonds from 26 other starts, and found 3 paths, repeats included. 2 of the lowest paths were then tried in DFT. The record gives one that runs downhill from the gas if there is one, and otherwise the lowest, preferring those without side reactions. Each saddle has a negative curvature in DFT, and was followed down on both sides. A lower path, or another reaction altogether, may exist. Any barrier between the gas and the path's start wasn't searched for in DFT. Beside those counts, a second search from 21 new starts, with another learned potential, offered DFT one further path.", "zero_point_terms": "They are harmonic, from the vibrations of 10 atoms at and around the reacting bonds, with all the others held.", "warnings": "The optimiser's points go through the program's interface for dynamics, which can warn of a trajectory's energy whenever the search jumps to an unrelated structure. A real change of electronic state at a given structure shows against its single point, and is then listed as a doubt."}, "known_errors": ["Where 17 saddles from the same search were set against experiments, mostly for small molecules on silicon and metals, r²SCAN+rVV10's energy from the gas was off by 0.38 eV on average (70% of their mean size), and too low in 16. Against seven measured activation energies of eliminations from silanes, halodisilanes and germanes in the gas, r²SCAN+rVV10 with zero-point terms was off by 0.18 eV on average (8%), and missed our mark on the changes between like reactions (0.28 eV off, or about 100% of their mean size). On those molecules ωB97M-V (7%) and CCSD(T) (5%) met our marks. The highest step of one atom's removal didn't predict the measured activation energies of eight whole etches of Si and SiO₂, and missed our mark. Three of those, all by halogens or their atoms, had a stage for which no path to a stable product was found, and the other five were off by 0.8 eV on average (about 80%).", "In a random 44 steps with a whole barrier, a harder search from another seed moved that by a mean 0.04 eV (3%), and lowered no highest saddle by over 0.05 eV, but in two it found only a barrier 0.3 or 0.5 eV (5 or 48%) higher. Of eight with a partial or stray path, it lowered one by 1.05 eV (75% of those barriers' mean). Of 11 with no barrier, it gave a saddle in one. ", "Energies are electronic ones, extrapolated to no smearing, with no zero-point, thermal or entropy terms and no spin–orbit coupling. They hold for this slab and coverage, and the slab's size wasn't varied for this case."], "reacting_bonds": {"mechanism_searched": "The reacting Si atom gains Br, and the Si atom from which it parts gains H.", "site_and_mechanism": "directly", "bonds_to_form": ["Si49–Br81", "Si52–H82"], "bonds_to_break": ["Br81–H82", "Si49–Si52"]}, "outcome": "One saddle was found on the path.", "values": [{"quantity": "barrier", "definition": "The energy of the saddle less that of the path's start.", "eV": {"r²SCAN+rVV10": 1.98, "HSE06-D3(BJ)": 2.04, "rev-vdW-DF2": 1.88, "RPBE": 2.68, "ωB97M-V": 2.18}, "agreement": "The slab's 4 methods with dispersion span 0.30 eV, or 15% of r²SCAN+rVV10's value.", "zero_point_term_to_add_eV": {"r²SCAN+rVV10": -0.03}}, {"quantity": "saddle's energy from the gas", "definition": "The energy of the saddle less that of the reactants apart. It's negative where the saddle lies below the gas's level.", "eV": {"r²SCAN+rVV10": 1.78, "HSE06-D3(BJ)": 1.81, "rev-vdW-DF2": 1.71, "RPBE": 2.74, "ωB97M-V": 1.98}, "agreement": "The slab's 4 methods with dispersion agree on the sign, and span 0.27 eV, or 15% of r²SCAN+rVV10's value. RPBE, without dispersion, has the same sign as r²SCAN+rVV10.", "zero_point_term_to_add_eV": {"r²SCAN+rVV10": -0.01}}, {"quantity": "reverse barrier", "definition": "The energy of the saddle less that of the path's end.", "eV": {"r²SCAN+rVV10": 1.29, "HSE06-D3(BJ)": 1.41, "rev-vdW-DF2": 1.19, "RPBE": 1.22, "ωB97M-V": 1.57}, "agreement": "The slab's 4 methods with dispersion span 0.38 eV, or 29% of r²SCAN+rVV10's value.", "zero_point_term_to_add_eV": {"r²SCAN+rVV10": -0.08}}, {"quantity": "largest rise", "definition": "Each method's own largest rise from one state to a later one, between the reactants and the products, among the states that it calculated. In r²SCAN+rVV10 it's from the path's start to the saddle.", "eV": {"r²SCAN+rVV10": 1.98, "HSE06-D3(BJ)": 2.04, "rev-vdW-DF2": 1.88, "RPBE": 2.74, "ωB97M-V": 2.18}, "agreement": "The slab's 4 methods with dispersion span 0.30 eV, or 15% of r²SCAN+rVV10's value.", "zero_point_term_to_add_eV": {"r²SCAN+rVV10": -0.03}}, {"quantity": "adsorption energy", "definition": "The energy of the path's start less that of the reactants apart. It's negative where the gas binds, before it reacts. Only places near the reacting sites were searched.", "eV": {"r²SCAN+rVV10": -0.2, "HSE06-D3(BJ)": -0.23, "rev-vdW-DF2": -0.17, "RPBE": 0.06, "ωB97M-V": -0.21}, "agreement": "The slab's 4 methods with dispersion agree on the sign, and span 0.06 eV, or 30% of r²SCAN+rVV10's value. RPBE, without dispersion, has the opposite sign to r²SCAN+rVV10.", "zero_point_term_to_add_eV": {"r²SCAN+rVV10": 0.02}}, {"quantity": "reaction energy", "definition": "The energy of the path's end less that of the reactants apart. It's negative where the step releases energy. The product is the minimum in which this path ends, and may not be the lowest.", "eV": {"r²SCAN+rVV10": 0.49, "HSE06-D3(BJ)": 0.4, "rev-vdW-DF2": 0.52, "RPBE": 1.51, "ωB97M-V": 0.41}, "agreement": "The slab's 4 methods with dispersion agree on the sign, and span 0.12 eV, or 24% of r²SCAN+rVV10's value. RPBE, without dispersion, has the same sign as r²SCAN+rVV10.", "zero_point_term_to_add_eV": {"r²SCAN+rVV10": 0.07}}, {"quantity": "reaction energy to the lowest product found", "definition": "The same equation's energy, to the lowest product found, which was built from another form of it by exchanging the places of unlike groups on one or two atoms, and relaxed by DFT. No path to that product was calculated. This case's series take this value. Its route or site: directly. In it Si49 is bonded to Br81, Br73, Si41 and Si48; Si52 is bonded to H82, Br76, Si43 and Si44; Br81 is bonded to Si49; H82 is bonded to Si52.", "eV": {"r²SCAN+rVV10": 0.27, "HSE06-D3(BJ)": 0.17, "rev-vdW-DF2": 0.32, "RPBE": 1.4, "ωB97M-V": 0.08}, "agreement": "The slab's 4 methods with dispersion agree on the sign, and span 0.24 eV, or 89% of r²SCAN+rVV10's value. RPBE, without dispersion, has the same sign as r²SCAN+rVV10."}], "rate_constants": {"about": "log₁₀ of rates in s⁻¹ over one saddle at one site, by harmonic transition-state theory. Each takes its method's energies, and r²SCAN+rVV10's quantum vibrations of the atoms that the zero-point terms cover, with those under 50 cm⁻¹ raised to that. The spread is that of the methods with dispersion. It isn't the whole error, since tunnelling, other paths, anharmonic motion and the other atoms' entropy are left out. None is given where a barrier is too low for the theory, or from a molecule that the method binds by under 3kT. They haven't been checked against measurements, and aren't rates of growth or etching.", "tables": [{"of": "From the gas over the saddle. It's for a free site and an ideal gas at 1 Torr, and holds while adsorbed molecules mostly desorb again. None is given where they would mostly fill the site.", "rates": [{"celsius": 25, "log10_per_second": {"r²SCAN+rVV10": -27.5, "HSE06-D3(BJ)": -28.0, "rev-vdW-DF2": -26.4, "RPBE": -43.7, "ωB97M-V": -30.9}, "spread_in_decades": 4.5}, {"celsius": 250, "log10_per_second": {"r²SCAN+rVV10": -14.6, "HSE06-D3(BJ)": -14.9, "rev-vdW-DF2": -14.0, "RPBE": -23.9, "ωB97M-V": -16.6}, "spread_in_decades": 2.6}, {"celsius": 600, "log10_per_second": {"r²SCAN+rVV10": -7.6, "HSE06-D3(BJ)": -7.8, "rev-vdW-DF2": -7.3, "RPBE": -13.2, "ωB97M-V": -8.8}, "spread_in_decades": 1.5}]}, {"of": "From the path's start over the saddle. The molecule can desorb instead, so this doesn't rank gases by how readily they react.", "rates": [{"celsius": 25, "log10_per_second": {"r²SCAN+rVV10": -21.6, "HSE06-D3(BJ)": -22.6, "rev-vdW-DF2": -19.9, "RPBE": null, "ωB97M-V": -25.1}, "spread_in_decades": 5.2}, {"celsius": 250, "log10_per_second": {"r²SCAN+rVV10": -7.6, "HSE06-D3(BJ)": -8.2, "rev-vdW-DF2": -6.7, "RPBE": null, "ωB97M-V": -9.6}, "spread_in_decades": 2.9}]}, {"of": "Backwards from the path's end over the saddle.", "rates": [{"celsius": 25, "log10_per_second": {"r²SCAN+rVV10": -7.5, "HSE06-D3(BJ)": -9.6, "rev-vdW-DF2": -5.9, "RPBE": -6.5, "ωB97M-V": -12.3}, "spread_in_decades": 6.4}, {"celsius": 250, "log10_per_second": {"r²SCAN+rVV10": 1.5, "HSE06-D3(BJ)": 0.3, "rev-vdW-DF2": 2.4, "RPBE": 2.1, "ωB97M-V": -1.2}, "spread_in_decades": 3.6}, {"celsius": 600, "log10_per_second": {"r²SCAN+rVV10": 6.3, "HSE06-D3(BJ)": 5.6, "rev-vdW-DF2": 6.8, "RPBE": 6.6, "ωB97M-V": 4.7}, "spread_in_decades": 2.1}]}]}, "states": {"about": "All of these are r²SCAN+rVV10's, unless a key names another method. An atom's number is its place in the cell, and a bonded neighbour is any atom within about 1.3 times the sum of the covalent radii, which at a saddle can be a mere contact. Energies count from the surface before the step, with any arriving gas far away. An imaginary wavenumber is from DFT's curvature along a direction that the optimiser's model gave, so its size is a lower limit. Stiff vibrations are the harmonic ones above 1300 cm⁻¹, of the atoms around the reacting bonds alone. Bader's charges are left out where their basins were doubtful, and on a slab with covalent bonds between like atoms, where their signs can mislead. Löwdin's are on another scale, and are too positive by the electrons that their orbitals miss, as their mean shows. A slab's gap and edges are those of the whole thin slab at its k-points, surface states and underside included, so they aren't the material's own. Those points omit Γ, so they can overstate even the slab's gap, and serve only to compare states. Where a molecule has no bound empty level, its LUMO is a state of its box. The dipole is the whole cell's, and is positive where its positive end is on top.", "in_order": [{"state": "the surface before the step", "is": "a minimum", "lengths_Å": {"Si49–Si52": 2.42}, "bonded_neighbours_Å": {"Si49": "Br73 2.22, Si48 2.35, Si41 2.35, Si52 2.42", "Si52": "Br76 2.22, Si43 2.35, Si44 2.35, Si49 2.42"}, "loewdin_charges_e": {"Si49": 0.29, "Si52": 0.29, "mean of all atoms": 0.04}, "gap_eV": {"r²SCAN+rVV10": 1.48, "HSE06-D3(BJ)": 1.93}, "band_edges_from_the_vacuum_eV": {"r²SCAN+rVV10": {"highest_filled": -5.95, "lowest_empty": -4.47}, "HSE06-D3(BJ)": {"highest_filled": -6.26, "lowest_empty": -4.34}}, "dipole_e_Å": -0.51}, {"state": "the arriving gas", "is": "a molecule of HBr", "lengths_Å": {"Br81–H82": 1.42}, "stiff_vibrations_per_cm": [2637], "bonded_neighbours_Å": {"Br81": "H82 1.42", "H82": "Br81 1.42"}, "loewdin_charges_e": {"Br81": -0.14, "H82": 0.22, "mean of all atoms": 0.04}, "homo_lumo_gap_eV": {"r²SCAN+rVV10": 6.8, "HSE06-D3(BJ)": 7.31}}, {"state": "the path's start", "is": "a minimum", "energy_eV": -0.2, "lengths_Å": {"Si49–Br81": 5.62, "Si52–H82": 4.29, "Br81–H82": 1.42, "Si49–Si52": 2.42}, "stiff_vibrations_per_cm": [2585], "bonded_neighbours_Å": {"Si49": "Br73 2.22, Si48 2.35, Si41 2.35, Si52 2.42", "Si52": "Br76 2.22, Si43 2.35, Si44 2.35, Si49 2.42", "Br81": "H82 1.42", "H82": "Br81 1.42"}, "loewdin_charges_e": {"Si49": 0.29, "Si52": 0.29, "Br81": -0.14, "H82": 0.19, "mean of all atoms": 0.04}, "gap_eV": {"r²SCAN+rVV10": 1.48, "HSE06-D3(BJ)": 1.93}, "dipole_e_Å": -0.68}, {"state": "the saddle", "is": "a saddle", "energy_eV": 1.78, "lengths_Å": {"Si49–Br81": 3.26, "Si52–H82": 1.74, "Br81–H82": 1.99, "Si49–Si52": 2.91}, "angles_deg": {"H82–Br81–Si49": 27, "Si52–Si49–Br81": 64, "Br81–H82–Si52": 122, "Si49–Si52–H82": 33}, "imaginary_wavenumber_per_cm": 536, "stiff_vibrations_per_cm": [1343], "bonded_neighbours_Å": {"Si49": "H82 1.74, Br73 2.19, Si48 2.33, Si41 2.35, Si52 2.91", "Si52": "H82 1.74, Br76 2.19, Si43 2.33, Si44 2.35, Si49 2.91", "Br81": "none", "H82": "Si49 1.74, Si52 1.74"}, "loewdin_charges_e": {"Si49": 0.44, "Si52": 0.44, "Br81": -0.39, "H82": 0.01, "mean of all atoms": 0.04}, "gap_eV": {"r²SCAN+rVV10": 1.5, "HSE06-D3(BJ)": 1.96}, "dipole_e_Å": -0.64}, {"state": "the path's end", "is": "a minimum", "energy_eV": 0.49, "lengths_Å": {"Si49–Br81": 2.25, "Si52–H82": 1.52, "Br81–H82": 2.68, "Si49–Si52": 3.43}, "stiff_vibrations_per_cm": [1963], "bonded_neighbours_Å": {"Si49": "Br73 2.25, Br81 2.25, Si41 2.36, Si48 2.38", "Si52": "H82 1.52, Br76 2.20, Si43 2.32, Si44 2.34", "Br81": "Si49 2.25", "H82": "Si52 1.52"}, "loewdin_charges_e": {"Si49": 0.49, "Si52": 0.45, "Br81": -0.16, "H82": -0.13, "mean of all atoms": 0.04}, "gap_eV": {"r²SCAN+rVV10": 1.52, "HSE06-D3(BJ)": 1.97}, "dipole_e_Å": -0.49}]}, "structures": {"about": "Positions in Å of the reacting groups and the atoms that hold them, with the vacuum along +z. The minima and saddles are r²SCAN+rVV10's. The slab is periodic in its plane, so two bonded atoms may be printed a cell apart.", "the path's start": "Si41 4.14 6.73 13.72; Si43 4.01 1.42 13.72; Si44 6.73 4.14 13.72; Si48 1.42 4.01 13.72; Si49 3.22 4.93 14.93; Si52 4.93 3.22 14.93; Br73 2.71 5.44 17.03; Br76 5.44 2.71 17.03; Br81 5.47 5.48 20.06; H82 5.28 5.32 18.66", "the saddle": "Si41 4.19 6.76 13.77; Si43 3.95 1.39 13.66; Si44 6.76 4.18 13.77; Si48 1.39 3.95 13.66; Si49 3.02 5.07 14.91; Si52 5.07 3.02 14.91; Br73 1.93 5.73 16.70; Br76 5.71 1.94 16.71; Br81 5.36 5.37 17.16; H82 4.37 4.37 15.74", "the path's end": "Si41 4.12 6.77 13.79; Si43 4.01 1.30 13.66; Si44 6.81 4.13 13.72; Si48 1.47 3.99 13.75; Si49 2.82 5.36 15.16; Si52 5.19 2.90 14.86; Br73 1.02 6.44 15.97; Br76 5.40 2.31 16.97; Br81 3.76 5.22 17.20; H82 4.11 3.97 14.85"}, "run_times": ["search for the step's paths with the learned potential PET-MAD and D3(BJ) (82 atoms): 3,577 s on 16 vCPUs (AMD EPYC).", "starts for a second search with the learned potential PET-MAD and D3(BJ) (82 atoms): 233 s on 8 vCPUs (Intel Xeon).", "searches for saddles and their ends with a learned potential, and not DFT (82 atoms): 29 s on one shared H100.", "single points on a second search's paths with the learned potential PET-MAD and D3(BJ) (82 atoms): 25 s on 4 vCPUs (AMD EPYC).", "r²SCAN+rVV10 relaxation, with the learned potential PET-MAD choosing the steps, 4 runs (80 to 82 atoms): 24 to 59 s each on 16 vCPUs (AMD EPYC, AMD EPYC 9755).", "r²SCAN+rVV10 single point, with a search for lower electronic states, 7 runs (80 to 82 atoms): 47 to 109 s each on 16 vCPUs (AMD EPYC, AMD EPYC 9755, Intel Xeon).", "r²SCAN+rVV10 relaxation of a molecule in the DFT code, with the learned potential PET-MAD choosing the steps (2 atoms): 11 s on 8 vCPUs (AMD EPYC).", "r²SCAN+rVV10 single point of a molecule in the DFT code, with a search for lower electronic states (2 atoms): 13 s on 8 vCPUs (AMD EPYC).", "r²SCAN+rVV10 search for saddles and their ends in the DFT code, with the learned potential PET-MAD choosing the steps (82 atoms): 509 s on 16 vCPUs (AMD EPYC).", "rev-vdW-DF2 single point, with a search for lower electronic states, 2 runs (80 to 82 atoms): 37 to 56 s each on 16 vCPUs (AMD EPYC, Intel Xeon 6975P-C).", "RPBE single point, with a search for lower electronic states, 2 runs (80 to 82 atoms): 33 to 88 s each on 16 vCPUs (AMD EPYC, AMD EPYC 9755).", "HSE06-D3(BJ) single point, with a search for lower electronic states (82 atoms): 23 s on one H100.", "ωB97M-V single point, with a search for lower electronic states (82 atoms): 34 s on one H100.", "rev-vdW-DF2 single point of a molecule in the DFT code, with a search for lower electronic states (2 atoms): 11 s on 8 vCPUs (AMD EPYC).", "RPBE single point of a molecule in the DFT code, with a search for lower electronic states (2 atoms): 6 s on 8 vCPUs (AMD EPYC).", "HSE06-D3(BJ) single point of a molecule in the DFT code, with a search for lower electronic states (2 atoms): 15 s on 8 vCPUs (AMD EPYC).", "ωB97M-V single point of a molecule in the DFT code, with a search for lower electronic states (2 atoms): 37 s on 8 vCPUs (AMD EPYC).", "HSE06-D3(BJ) single point, with a search for lower electronic states (80 atoms): 13 s on one H200.", "ωB97M-V single point, with a search for lower electronic states (80 atoms): 31 s on one H200.", "rev-vdW-DF2 single points on 3 structures in the DFT code, with a search for lower electronic states (82 atoms): 212 s on 16 vCPUs (Intel Xeon).", "RPBE single points on 3 structures in the DFT code, with a search for lower electronic states (82 atoms): 148 s on 16 vCPUs (AMD EPYC).", "HSE06-D3(BJ) single points on 3 structures in the DFT code, with a search for lower electronic states (82 atoms): 47 s on one H200.", "ωB97M-V single points on 3 structures in the DFT code, with a search for lower electronic states (82 atoms): 112 s on one H200.", "r²SCAN+rVV10 force constants by finite differences in the DFT code, 4 runs (80 to 82 atoms): 248 to 826 s each on 16 vCPUs (AMD EPYC, Intel Xeon).", "r²SCAN+rVV10 force constants by finite differences in the DFT code (2 atoms): 19 s on 8 vCPUs (AMD EPYC)."]}